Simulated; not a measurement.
{"formula": "La5MgZn6", "space_group": "Immm", "property": "relaxed structure and formation energy", "method": {"name": "r²SCAN", "program": "dft", "known_error": "On alloys and other crystals with few anions or none in our tests, it missed measured formation enthalpies by 0.05 eV per atom and volumes by 1.5% on average. Its competing phases and elements may have used any of our builds. Put on one zero, their energies agreed within 0.13 meV per atom in nine of ten, but about one magnetic run in fifty ended in another state."}, "notes": ["The hull is built from a list of measured and predicted phases of these elements, in the same method. Most of those were relaxed by a learned potential and then loosely by DFT, which in a few left the potential's cell as it was.", "The states at the Fermi level are averaged over about 0.1 eV.", "A label such as La1 counts that element's sites, in the structure's order.", "The formation energy is relative to double hcp La, hcp Mg and hcp Zn.", "Our list of phases has no other structure of this formula, so none was compared."], "caution": "Some of these results are doubtful; see the notes after them.", "values": {"formation_energy_eV_per_atom": -0.29, "energy_above_hull_meV_per_atom": 45, "cohesive_energy_eV_per_atom": 2.81, "band_gap_eV": 0.0, "states_at_fermi_level_per_eV_per_atom": 0.73, "unenhanced_sommerfeld_coefficient_mJ_per_K2_per_mol_of_atoms": 1.72, "density_g_per_cm3": 6.16, "volume_Å3_per_atom": 24.97, "magnetic_order": "ferromagnetic", "kind_of_order_is_decided_in_this_method": false, "net_moment_μB_per_formula_unit": 0.63, "dimensions_of_bonding": 3, "is_polar": false, "nearest_neighbours_Å": {"Mg–Zn": 2.95, "La–Zn": 3.1}, "neighbours": {"La1": "8 Zn (4 at 3.11 and 4 at 3.25 Å), 4 La at 3.72 Å and 2 Mg at 3.73 Å", "La2": "8 Zn (4 at 3.10, 2 at 3.14 and 2 at 3.48 Å), 4 La (2 at 3.59 and 2 at 3.73 Å) and 2 Mg at 3.66 Å", "La3": "8 Zn (4 at 3.26, 2 at 3.27 and 2 at 3.37 Å) and 6 La (2 at 3.59, 2 at 3.72 and 2 at 3.73 Å)", "Mg": "8 Zn (4 at 2.95 and 4 at 3.08 Å) [cube]", "Zn1": "2 Mg at 3.08 Å and 6 La (2 at 3.14, 2 at 3.25 and 2 at 3.37 Å)", "Zn2": "1 Mg at 2.95 Å, 7 La at 3.10 to 3.48 Å and 3 Zn (1 at 3.48 and 2 at 3.49 Å)"}, "shortest_distances_of_other_pairs_Å": {"Zn–Zn": 3.45}, "lowest_mixture_of_other_formulas": [{"formula": "LaZn", "space_group": "Pm-3m", "share_of_atoms": 0.5, "formation_energy_eV_per_atom": -0.329, "structure_is_from": "the Materials Project"}, {"formula": "LaZn2", "space_group": "Imma", "share_of_atoms": 0.25, "formation_energy_eV_per_atom": -0.4, "structure_is_from": "the Materials Project"}, {"formula": "LaMgZn", "space_group": "P-62m", "share_of_atoms": 0.25, "formation_energy_eV_per_atom": -0.284, "structure_is_by_analogy": true}], "energy_above_that_mixture_meV_per_atom": 45}, "structure": {"cell": {"a": 5.11, "b": 7.463, "c": 15.712}, "sites": [["La", "2a", 0, 0, 0], ["La", "4i", 0, 0, 0.3333], ["La", "4j", 0.5, 0, 0.1724], ["Mg", "2d", 0.5, 0, 0.5], ["Zn", "4h", 0, 0.231, 0.5], ["Zn", "8l", 0, 0.2669, 0.1518]], "relaxed_in": "r²SCAN", "before_relaxation": {"source": "a guess, made by putting other elements into a known structure and scaling its cell", "space_group": "Immm", "cell": {"a": 5.163, "b": 7.346, "c": 15.556}, "sites": [["La", "2a", 0, 0, 0], ["La", "4i", 0, 0, 0.3362], ["La", "4j", 0.5, 0, 0.169], ["Mg", "2d", 0.5, 0, 0.5], ["Zn", "4h", 0, 0.2491, 0.5], ["Zn", "8l", 0, 0.2515, 0.166]]}}, "notes_on_the_results": {"notes": ["DFT reaches this structure both by itself and after a learned potential has taken the relaxation's first steps. No distortion of lower symmetry was looked for, except any that an order of spins or orbitals brings, so the crystal may be unstable against one.", "The magnetic order is undecided, since the lowest states are too close to rank with confidence. DFT often gives a metal weak moments that the real one lacks, so this one's may not be real."]}, "run_times": {"relaxation_and_ground_state": ["The learned potential PET-MAD, first guess at the structure, which DFT may not use (12 atoms): 10 s on 4 vCPUs (AMD EPYC).", "r²SCAN single point, 3 runs (12 atoms): from 17 s (160 k-points, light settings) to 36 s (45 k-points, spin-polarised) on 4 vCPUs (AMD EPYC), summing to 78 s.", "r²SCAN single point, 11 runs: from 11 s (12 atoms, 320 k-points) to 32 s (24 atoms, 120 k-points, spin-polarised, light settings) on 16 vCPUs (AMD EPYC), summing to 3.6 min.", "r²SCAN relaxation (12 atoms, 135 k-points, spin-polarised, 5 steps): 32 s on 16 vCPUs (AMD EPYC).", "r²SCAN relaxation (12 atoms, 48 k-points, 5 steps): 21 s on 4 vCPUs (AMD EPYC).", "r²SCAN single point with band energies (12 atoms, 320 k-points, bands at 136 k-points, spin-polarised): 66 s on 16 vCPUs (AMD EPYC).", "Together these used 92 vCPU-minutes."]}}